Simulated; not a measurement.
{"formula": "Cu3P4S3Br3", "space_group": "Pnma", "property": "point defect", "of": {"defect": "S vacancy", "site": ["S", "4c", 0.4415, 0.25, 0.3818]}, "method": {"name": "DD-RSH-CAM supercell at one k-point, with the atoms held where r²SCAN left them after a search in PBEsol, and corrected for its size", "program": "VASP 6.6.1, with our DFT code for the band gap and the permittivities, and pydefect 0.10.1 for the correction", "known_error": "Seven anion vacancies' levels were 0.2 eV from measured ones on average."}, "notes": ["The remaining notes are on the crystal's structure and ground state.", "r²SCAN binds monovalent Cu in halides too weakly against divalent Cu and the metal, by 0.3 to 0.5 eV for each Cu atom in our tests against measurement. So it makes the real CuCl, CuBr and CuI unstable, and halides with less Cu too stable.", "r²SCAN puts Cu's and Ag's filled d levels too high, so such a compound's gap is typically 0.6 to 1.1 eV too narrow, and can close."], "caution": "Some of these results are doubtful; see the notes after them.", "structure": {"cell": {"a": 18.899, "b": 9.852, "c": 6.611}, "sites": [["Cu", "4c", 0.1335, 0.25, -0.0224], ["Cu", "8d", 0.1843, 0.0172, 0.4688], ["P", "4c", 0.0232, 0.25, 0.8982], ["P", "4c", 0.3508, 0.25, 0.5622], ["P", "8d", 0.1147, 0.6345, 0.3373], ["S", "4c", 0.4415, 0.25, 0.3818], ["S", "8d", 0.0086, 0.5856, 0.2837], ["Br", "4c", 0.1566, 0.25, 0.3414], ["Br", "8d", 0.1959, 0.0488, 0.836]], "relaxed_in": "r²SCAN", "starting_structure": "a calculated one from the Materials Project"}, "values": {"host_band_gap_eV": 3.67, "stable_charges": [0, -1, -2], "transition_levels": [{"charges": "0/-1", "above_valence_band_eV": 2.8, "below_conduction_band_eV": 0.87}, {"charges": "-1/-2", "above_valence_band_eV": 3.43, "below_conduction_band_eV": 0.24}]}, "ground_state": {"method": "r²SCAN", "program": "our DFT code", "energy_above_hull_meV_per_atom": 14, "magnetic_order": "none"}, "notes_on_the_results": {"notes": ["Charges from +2 to −2 were calculated, in a supercell of 104 atoms whose images lie 11.9 Å apart. There, at one mean-value k-point, away from Γ, VASP relaxed 16 defect structures with PBEsol, and then, with r²SCAN, the best at each charge that the defect held. A relaxation stops, often at its first step in the second functional, once it is predicted to gain under 4 meV more in the first or 8 meV in the second, and that gain is counted. One that runs out of steps may have up to 50 meV left. The size correction (after Kumagai and Oba) uses a static permittivity of 5.8 to 7.4 by axis. Of two sites it is on the one that is lowest at a charge of 0, by 0.19 eV in PBEsol. Its other charges were started only there, and on another site its levels may differ.", "VASP then ran DD-RSH-CAM on three of the defect's structures and on the perfect cell, with the atoms held. Those are the states that were stable in r²SCAN or might become so, and the hybrid hasn't tested any other charge. The valence-band top is the perfect cell's highest level, moved by r²SCAN's step from its k-point to the true top, and the gap of 3.7 eV is DD-RSH-CAM's by our DFT code. DD-RSH-CAM's share of exact exchange falls from 100% at short range to 19% at long range, which is the inverse of the crystal's electronic permittivity, and is half way between at 0.4 Å. In our tests DD-RSH-CAM gives Cu₂O its measured gap, but makes those of CuCl, CuBr and CuI 0.5 to 0.8 eV too wide.", "As the Fermi level rises through the gap, the defect's charge goes from 0 to −1, then −2. (0/−1) lies 2.80 eV above the valence-band top and 0.87 eV below the conduction-band bottom. (−1/−2) lies 3.43 eV above the valence-band top and 0.24 eV below the conduction-band bottom. No positive state was found to be stable in the gap.", "Counting from the valence-band top, the study from r²SCAN's energies, in HSE06's gap of 2.7 eV, has (0/−1) at 1.97 eV; (−1/−2) at 2.51 eV. That puts (0/−1) 0.74 eV and (−1/−2) 0.20 eV below HSE06's conduction-band bottom.", "At a charge of 0, its 2 nearest P (at first 2.09 to 2.12 Å away) move by up to 0.1 Å outwards and 0.7 Å inwards, and two P have formed a bond of 2.32 Å. At a charge of −1, with one unpaired electron and 61% of the atoms' spin on two P, its 2 nearest P (at first 2.09 to 2.12 Å away) move by up to 0.4 Å inwards. At a charge of −2, its 2 nearest P (at first 2.09 to 2.12 Å away) move by up to 0.1 Å outwards and 0.2 Å inwards.", "That near the conduction-band bottom, and at so high a charge, (−1/−2) may not lie in the gap at all, given the error of the correction for the cell's size.", "In the study in r²SCAN, the last electron at a charge of −2 is bound hardly more deeply, if at all, than one that traps itself in the perfect crystal, which gains 0.34 eV with its self-interaction avoided. So it may belong or pass to the host, and that charge may not be stable."]}, "run_times": {"this_property": ["Our DFT code, r²SCAN DFPT permittivity and Born charges with their ground state (52 atoms, 12 k-points, further k-points of its own for the field's response): 3.5 min on 16 vCPUs (AMD EPYC).", "Our DFT code, RPA@r²SCAN dielectric matrix at one q-point with its ground state (52 atoms, 2 k-points, 5,135 empty bands, 100 eV screening cutoff): 11 min on 16 vCPUs (AMD EPYC).", "Our DFT code, DD-RSH-CAM single point (52 atoms, 4 k-points): 4.8 min on 32 vCPUs (Intel Xeon).", "Our DFT code, DD-RSH-CAM's screened stand-in single point with band energies (52 atoms, 4 k-points, bands at 1 k-point): 8.2 min on 32 vCPUs (Intel Xeon).", "Our DFT code, r²SCAN single point (52 atoms, 8 k-points): 27 s on 4 vCPUs (AMD EPYC).", "Our DFT code, HSE06 single point with band energies (52 atoms, 4 k-points, bands at 1 k-point): 3.5 min on 32 vCPUs (AMD EPYC).", "Our DFT code, r²SCAN single point with band energies (52 atoms, 30 k-points, bands at 4 k-points): 26 s on 16 vCPUs (AMD EPYC).", "Our DFT code, r²SCAN DFPT Γ-point phonons, permittivity and Born charges with their ground state (52 atoms, 12 k-points, further k-points of its own for the field's response): 5.8 min on 16 vCPUs (AMD EPYC).", "pydefect, finite-size charge corrections, 16 runs: 2 to 3 s each on 4 vCPUs, summing to 37 s.", "Its runs, timed or not, include those on the perfect crystal, and the semilocal search for the defect's structures."]}}